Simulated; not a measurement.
{"formula": "Cs3RbRe2O8", "space_group": "C2/m", "property": "refractive index and optical absorption", "method": {"name": "r²SCAN by independent particles, moved to HSE06's gap, without excitons, local fields, phonons or spin–orbit coupling", "program": "dft", "known_error": "We have no test on magnets, and in our tests on 54 other crystals with direct gaps over 1.2 eV, it missed the refractive index measured below the gap by 3% on average."}, "notes": ["Spin–orbit coupling, which is left out, may change the gap and this spectrum.", "The onsets share the error of HSE06's gap. We have no test on such magnets, and in our tests on 44 magnetic insulators of 3d metals HSE06 missed the measured gap by 0.7 eV on average.", "Coordinates of k are in the reciprocal axes of the conventional cell.", "The remaining notes are on the crystal's structure and ground state.", "r²SCAN can choose the wrong magnetic order, or give one to a crystal that really has none."], "caution": "Some of these results are doubtful; see the notes after them.", "values": {"refractive_index_at_long_wavelengths": 1.78, "electronic_permittivity": 3.15, "refractive_index_at_589_nm": 1.85, "refractive_index_at_589_nm_by_polarisation": {"at 41° from a": 1.78, "along b": 1.84, "at 39° from c": 1.92}, "birefringence_at_long_wavelengths": 0.096, "birefringence_at_589_nm": 0.138, "abbe_number": null, "onset_of_direct_absorption_at_1_per_μm_eV": 2.27, "onset_above_band_gap_eV": 0.02, "onset_of_direct_absorption_at_10_per_μm_eV": 4.65, "direct_absorption_at_589_nm_per_μm": 0, "efficiency_of_an_ideal_solar_cell_0.5_μm_thick_by_direct_absorption_percent": 9.7}, "structure": {"cell": {"a": 11.326, "b": 6.567, "c": 8.533, "beta": 92.07}, "sites": [["Cs", "2a", 0, 0, 0], ["Cs", "4i", 0.333, 0, 0.6685], ["Rb", "2c", 0, 0, 0.5], ["Re", "4i", 0.3337, 0, 0.2096], ["O", "4i", 0.1951, 0, 0.3041], ["O", "4i", 0.3489, 0, 0.0049], ["O", "8j", 0.1041, 0.2638, 0.7251]], "relaxed_in": "r²SCAN", "starting_structure": "a calculated one from the Alexandria database"}, "ground_state": {"method": "r²SCAN", "program": "dft", "energy_above_hull_meV_per_atom": 30, "magnetic_order": "antiferromagnetic"}, "notes_on_the_results": {"notes": ["Every transition is moved up by 1.15 eV, which makes the least direct gap 2.25 eV, as in HSE06. That is also its band gap.", "The transition across r²SCAN's least direct gap, at the zone-boundary point k = (0.5, 0.5, 0), is forbidden or nearly so: its Kane energy 2|p|²/m is under 0.01 eV. No transition at that point up to 3.0 eV higher has a mean Kane energy of 1 eV.", "Some polarisation reaches 1 per μm at 2.25 eV, and at 2.52 eV all of them do, a spread of 0.27 eV. The first polarisation lies at 7° from a and the last at 44° from c, 55° apart. In between, the strongest absorption falls back to 0.72 per μm, at 2.48 eV.", "Up to 9 eV, the mean ε₂, smoothed by 0.1 eV, has 6 peaks, of which the lowest in energy and the most prominent are 0.59 at 2.6 eV, 5.2 at 6.3 eV, 2.8 at 7.1 eV and 2.1 at 8.1 eV.", "The mean index rises by 0.2065 from 656 to 486 nm, for an Abbe number of 4.1, which doesn't count, since the crystal absorbs at or near those wavelengths.", "Sunlight (AM1.5G) offers 9.8 mA/cm² above the band gap of 2.25 eV, of which a film 500 nm thick on a mirror, with no reflection at its front, absorbs 5.4. With only the radiative loss of a perfect absorber with that gap, a film's efficiency would be 9.7%. That is as uncertain as the absorption near the edge.", "The shift exceeds the gap that it corrects, so the strength of the absorption near the edge is uncertain. Where that absorption is strong, the index is uncertain too, even at long wavelengths. In a magnet one shift for all transitions is crude, and those within an ion's own shell, which colour many such crystals, are missing. If p, d or f levels of Re form a band edge, spin–orbit coupling mixes them, which can brighten a weak or forbidden transition, though not one that parity forbids, and can shrink the spread between polarisations.", "The remaining notes are on the crystal's structure and ground state.", "The crystal's relaxation began in space group P-3m1 with 14 atoms in the primitive cell, and didn't keep that symmetry.", "Against the structure on which the magnetic orders were first compared, the lowest one's relaxation strains the crystal by up to 1.9% and shifts atoms by up to 0.19 Å.", "Where a spin is spread over several atoms, as here, the gap in r²SCAN was typically about half of HSE06's in our tests."]}, "run_times": {"this_property": ["HSE06 single point with band energies (14 atoms, 24 k-points, bands at 3 k-points, spin-polarised): 43 s on 16 vCPUs (Intel Xeon).", "r²SCAN single point with independent-particle optics (14 atoms, 144 k-points, 72-point k-mesh for the optics, 127 bands, k·p interpolation between the k-points, spin-polarised): 99 s on 16 vCPUs (Intel Xeon).", "r²SCAN single point with independent-particle optics (14 atoms, 144 k-points, 1 k-point for the optics, 31 empty bands, spin-polarised): 57 s on 16 vCPUs (Intel Xeon).", "Together these used 53 vCPU-minutes."]}}